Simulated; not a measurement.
{"formula": "Pd12Al3Sb", "space_group": "P4/mmm", "property": "electric field gradients and quadrupole couplings", "method": {"name": "r²SCAN", "program": "our DFT code", "known_error": "In our tests on 74 crystals, 83 quadrupole couplings of various elements lay typically 10% from the measured ones, and within 25% four times in five, though small ones can be far off."}, "notes": ["The gradients are for atoms at rest. Vzz is the tensor's principal value of largest size. A coupling is the size of eQVzz/h, for the isotope's tabulated quadrupole moment Q (Stone, IAEA, INDC(NDS)-0833, 2021). A site's number counts its element's sites in the structure's order.", "Spin–orbit coupling is left out, which can move the gradients at and beside Sb. In our tests it moved some heavy elements' by next to nothing, and Bi's in Bi₂Se₃ by over half."], "caution": "Some of these results are doubtful; see the notes after them.", "structure": {"cell": {"a": 3.918, "c": 15.566}, "sites": [["Pd", "1a", 0, 0, 0], ["Pd", "1b", 0, 0, 0.5], ["Pd", "2g", 0, 0, 0.2455], ["Pd", "4i", 0, 0.5, 0.1222], ["Pd", "4i", 0, 0.5, 0.3673], ["Al", "1c", 0.5, 0.5, 0], ["Al", "2h", 0.5, 0.5, 0.2418], ["Sb", "1d", 0.5, 0.5, 0.5]], "relaxed_in": "r²SCAN", "starting_structure": "a calculated one from the Alexandria database"}, "values": {"sites": {"Pd1": {"Vzz_1e21_V_per_m2": -4.22, "asymmetry": 0.0, "isotope": "105Pd", "quadrupole_coupling_size_MHz": 67.4, "highest_NQR_line_MHz": 20.2}, "Pd2": {"Vzz_1e21_V_per_m2": -9.19, "asymmetry": 0.0, "isotope": "105Pd", "quadrupole_coupling_size_MHz": 147, "highest_NQR_line_MHz": 44.0}, "Pd3": {"Vzz_1e21_V_per_m2": -5.23, "asymmetry": 0.0, "isotope": "105Pd", "quadrupole_coupling_size_MHz": 83.5, "highest_NQR_line_MHz": 25.0}, "Pd4": {"Vzz_1e21_V_per_m2": -4.86, "asymmetry": 0.11, "isotope": "105Pd", "quadrupole_coupling_size_MHz": 77.6, "highest_NQR_line_MHz": 23.2}, "Pd5": {"Vzz_1e21_V_per_m2": -7.58, "asymmetry": 0.05, "isotope": "105Pd", "quadrupole_coupling_size_MHz": 121, "highest_NQR_line_MHz": 36.3}, "Al1": {"Vzz_1e21_V_per_m2": -0.04}, "Al2": {"Vzz_1e21_V_per_m2": -0.04}, "Sb": {"Vzz_1e21_V_per_m2": 4.13, "asymmetry": 0.0, "Vzz_axis": "along c", "isotope": "121Sb", "quadrupole_coupling_size_MHz": 54.2, "highest_NQR_line_MHz": 16.3}}}, "ground_state": {"method": "r²SCAN", "program": "our DFT code", "energy_above_hull_meV_per_atom": 42, "magnetic_order": "none"}, "notes_on_the_results": {"notes": ["By Löwdin's projections, Sb's p orbital along the axis of Vzz holds 1.00 electrons, and the two across it 1.04 each on average. These counts move charge from anions to cations, so they compare only between sites with like neighbours, and to about 0.03 electron. In our tests an imbalance of under 0.2 electron followed the gradient poorly.", "The gradient at Pd1, Pd2, Pd3, Pd4 and Pd5 is what is left of large parts that cancel. In our repeats of gradients over 0.3 × 10²¹ V/m² that passed our other checks, our DFT code's and VASP's sizes differed by over a quarter at 3 of 36 sites of Pd and 12 of 55 of Pt.", "At Pd1, Pd2, Pd3, Pd4, Pd5, Al1 and Al2, a coarser mesh of k-points may change the gradient by up to a quarter, or by 0.04 × 10²¹ V/m² where it is small.", "At Al1 the asymmetry comes out as 0.00, and 27Al's coupling and highest NQR line as 0.125 and 0.037 MHz. Only Vzz is given as a value, and it shows only that the gradient is near zero, since in a metal so small a one may be mostly the k-mesh's noise.", "At Al2 the asymmetry comes out as 0.00, and 27Al's coupling and highest NQR line as 0.139 and 0.042 MHz. Only Vzz is given as a value, and it shows only that the gradient is near zero, since in a metal so small a one may be mostly the k-mesh's noise."]}, "run_times": {"this_property": ["Our DFT code, r²SCAN single point with electric field gradients (16 atoms, 768 k-points): 17 s on 16 vCPUs (AMD EPYC).", "Our DFT code, r²SCAN single point with electric field gradients (16 atoms, 392 k-points): 32 s on 4 vCPUs (AMD EPYC).", "Our DFT code, r²SCAN single point (16 atoms, 864 k-points): 38 s on 16 vCPUs (Intel Xeon).", "Together these used 17 vCPU-minutes."]}}